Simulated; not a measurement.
{"formula": "Zn(NH3)CO3", "space_group": "Pna2_1", "property": "electronic permittivity and Born charges", "method": {"name": "HSE06 perturbation theory, with the ions held, on the structure from r²SCAN+rVV10", "program": "dft", "known_error": "In our tests of HSE06 on 19 crystals without moments, the electronic permittivity was typically 2% from the measured one, and at worst 35% too low, but no tested crystal was molecular or hydrogen-bonded."}, "notes": ["The indices and the reflectance, at normal incidence, hold well below the gap and above the vibrations, and the polarisability is by Clausius and Mossotti's relation. A single permittivity is a mean over directions, and the single index and the reflectance follow from the mean electronic permittivity. The principal indices are listed lowest first, and the birefringence is their spread.", "Tensors have x along a and y in the plane of a and b, and a Born tensor is that of the atom at its site's listed position, with a row for each direction of the field. An element's sites are numbered in the structure's order.", "The structure's stability wasn't tested in HSE06.", "The remaining notes are on the crystal's structure and ground state.", "The gap in r²SCAN+rVV10 is typically 20 to 30% too narrow, by our tests."], "caution": "The crystal's structure or ground state is in some doubt; see the notes after the results.", "values": {"electronic_permittivity": 2.37, "refractive_index": 1.54, "principal_refractive_indices": [1.491, 1.557, 1.572], "birefringence": 0.082, "reflectance_below_the_gap": 0.045, "electronic_polarisability_Å3_per_formula_unit": 6.83, "electronic_permittivity_tensor": [[2.47, 0, 0], [0, 2.42, 0], [0, 0, 2.22]], "born_charges_e": [{"site": "Zn", "mean": 2.01, "tensor": [[2.18, 0.19, 0.05], [0.13, 1.95, -0.18], [-0.06, -0.16, 1.9]]}, {"site": "C", "mean": 2.15, "tensor": [[2.92, -0.44, 0.28], [0.31, 2.5, -1.22], [-0.28, -1.23, 1.03]]}, {"site": "O1", "mean": -1.48, "tensor": [[-2.35, 0.13, 0], [0, -0.99, 0.15], [0.13, 0.14, -1.09]]}, {"site": "O2", "mean": -1.53, "tensor": [[-1.47, 0.52, -0.39], [0.41, -2.02, 0.72], [-0.29, 0.7, -1.1]]}, {"site": "O3", "mean": -1.44, "tensor": [[-1.52, -0.34, 0.19], [-0.56, -1.82, 0.69], [0.39, 0.71, -0.97]]}, {"site": "N", "mean": -0.84, "tensor": [[-0.69, -0.03, 0.04], [-0.02, -0.94, -0.13], [0.01, -0.06, -0.88]]}, {"site": "H1", "mean": 0.35, "tensor": [[0.35, -0.01, -0.17], [-0.02, 0.29, -0.07], [-0.09, -0.06, 0.4]]}, {"site": "H2", "mean": 0.36, "tensor": [[0.24, 0.09, -0.1], [0, 0.38, -0.12], [-0.02, -0.24, 0.47]]}, {"site": "H3", "mean": 0.41, "tensor": [[0.33, 0.08, 0.02], [0.17, 0.64, 0.02], [0.04, 0.07, 0.25]]}]}, "structure": {"cell": {"a": 9.197, "b": 7.543, "c": 5.256}, "sites": [["Zn", "4a", 0.1425, 0.1826, 0], ["C", "4a", 0.122, 0.8617, 0.2579], ["O", "4a", -0.0148, 0.8935, 0.2242], ["O", "4a", 0.1606, 0.7189, 0.3733], ["O", "4a", 0.2181, 0.9688, 0.1746], ["N", "4a", 0.0606, 0.3456, 0.2606], ["H", "4a", 0.0447, 0.6303, 0.7114], ["H", "4a", 0.0611, 0.2818, 0.4321], ["H", "4a", 0.1099, 0.4656, 0.2863]], "relaxed_in": "r²SCAN+rVV10", "starting_structure": "a calculated one from the Materials Project"}, "ground_state": {"method": "r²SCAN+rVV10", "program": "dft", "energy_above_hull_meV_per_atom": 3, "magnetic_order": "none"}, "notes_on_the_results": {"notes": ["The remaining notes are on the crystal's structure and ground state.", "The crystal's relaxation moved far from the starting structure."]}, "run_times": {"this_property": ["HSE06 single point (36 atoms, 12 k-points): 23 s on 16 vCPUs (Intel Xeon).", "HSE06 DFPT permittivity and Born charges with their ground state (36 atoms, 12 k-points, further k-points of its own for the field's response): 3.0 min on 16 vCPUs (Intel Xeon).", "Together these used 54 vCPU-minutes."]}}